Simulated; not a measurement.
{"formula": "Y3Ga12Al", "space_group": "P4/mmm", "property": "optical response and colour of a metal", "method": {"name": "r²SCAN", "program": "dft", "known_error": "In our tests on 21 metals, its reflectance near 633 nm missed the measured one by 4 percentage points in the median, but by 19 to 28 in copper, TiN and AuAl₂, and in an earlier test by 38 in VN."}, "notes": ["The spectrum is that of independent particles, without local fields or spin–orbit coupling. The free electrons' damping isn't calculated, but taken as 0.1 eV. The transitions between bands are smeared by 0.1 eV, and their lifetimes, which would smooth peaks and dips, are left out.", "A reflectance is a flat surface's at normal incidence, and the colour is that of its mirror reflection in daylight. They and ε are means over polarisations. The film is free-standing and has that mean ε, and the sunlight is AM1.5G. The sphere is far smaller than the wavelength, and a value for a range is a mean over photon energy.", "The lowest plasmon is taken as the first energy at which ε₁ rises through zero with an ε₂ under 2, or under 5 if that zero is sharp. The strongest peak of energy loss can lie far higher. Over 8 eV ε₁ often grazes zero, so the plasmon can be many eV wide, and another zero could have counted. Its energy hasn't been tested against measurement."], "structure": {"cell": {"a": 4.239, "c": 16.687}, "sites": [["Y", "1a", 0, 0, 0], ["Y", "2g", 0, 0, 0.2599], ["Ga", "1c", 0.5, 0.5, 0], ["Ga", "1d", 0.5, 0.5, 0.5], ["Ga", "2h", 0.5, 0.5, 0.2421], ["Ga", "4i", 0, 0.5, 0.1291], ["Ga", "4i", 0, 0.5, 0.3916], ["Al", "1b", 0, 0, 0.5]], "relaxed_in": "r²SCAN", "starting_structure": "a calculated one from the Alexandria database"}, "values": {"unscreened_plasma_energy_of_free_electrons_eV": 5.41, "least_unscreened_plasma_energy_over_polarisations_eV": 4.2, "polarisation_of_plasmon_and_onset": "across c", "lowest_plasmon_eV": 14.13, "interband_onset_eV": null, "reflectance_percent": {"450 nm": 76, "550 nm": 76, "633 nm": 77, "650 nm": 78}, "permittivity_at_633_nm": {"ε1": -27, "ε2": 32}, "interband_ε2": {"0.5 eV": 123, "0.75 eV": 78, "1 eV": 90, "1.25 eV": 72, "1.5 eV": 52, "2 eV": 30, "3 eV": 13, "5 eV": 5.0}, "plasmonic_quality_−ε1/ε2_at_633_nm": 0.85, "colour_CIELAB": {"L*": 90, "a*": 0, "b*": 0, "C*": 0}, "sunlight_absorbed_by_an_opaque_piece_percent": 22, "daylight_through_a_10_nm_film_percent": 11, "width_of_hyperbolic_range_eV": 0.0, "absorption_of_a_small_sphere_in_water_um2_per_um3": {"400 to 700 nm": 7.6, "700 to 1350 nm": 1.9}, "mean_interband_ε2_from_800_to_2500_nm": 79}, "ground_state": {"method": "r²SCAN", "program": "dft", "energy_above_hull_meV_per_atom": 85, "magnetic_order": "none"}, "notes_on_the_results": {"notes": ["The free electrons' plasma energy is 5.41 eV (5.9 across c and 4.2 along c). The plasmon is given for light polarised across c, where the crystal conducts best. With the transitions between bands, the lowest plasmon lies at 14.13 eV, where that polarisation's ε₁ rises through zero and ε₂, with the free electrons' part, is 0.12.", "For light polarised across c, the ε₂ of the transitions between bands is already over 1 at 0.3 eV, the lowest energy that is looked at, so no onset is given. A clear window, in which it stays under 1 just above the plasmon, is looked for only where the plasmon lies under 5 eV.", "The absorption of a small sphere of it in water has no strong, clear peak between 0.5 and 5 eV, but rises to 78 μm² per μm³ by 5 eV. The sphere's plasmon needs ε₁ near −3.5 and a small ε₂.", "From 0.49 eV to 1.05 eV, ε₁ is negative for one polarisation and positive for another. But to count as hyperbolic it has to be larger in size than ε₂ in both, and no such range is 0.05 eV wide. Within that stretch it comes nearest at 0.84 eV, where ε is −46 + 74i across c and 26 + 102i along c."]}, "run_times": {"this_property": ["r²SCAN single point with independent-particle optics (16 atoms, 200 k-points, 200 bands, k·p interpolation between the k-points): 3.4 min on 4 vCPUs (AMD EPYC)."]}}